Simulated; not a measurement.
{"title": "Solution and diffusion of O in amorphous Ir₄₅Ta₅₅", "host": "amorphous Ir₄₅Ta₅₅", "guest": "O", "method": "Plane-wave PAW DFT in VASP 6.6.1, as means over periodic cells of 100 to 120 atoms that learned potentials quenched. The learned potential PET-MAD-S 1.6 mapped the guest's sites and hops. r²SCAN chose among them, and relaxed the lowest site and the highest saddle. PBEsol and RPBE are single points on those structures, scaled to their own volumes of the host, and may themselves prefer others. The searches, relaxations and vibrations used 400 eV, the k-point (¼, ¼, ¼), Gaussian smearing of 0.15 eV and, for most elements, cheaper PAW files. The final single points used 500 eV, a shifted 2×2×2 mesh and smearing of 0.1 eV, extrapolated to none, with the files O_GW_new, Ta_pv, Ir. Atoms were moved without spin. r²SCAN's final run was repeated from starting moments for the glass alone, and for another structure if that or a rough test of its own gained over 0.01 eV. The lower counts, and the other methods have no spin. r²SCAN favours moments, so a few μB in a cell needn't mean that the real glass is magnetic. The potential's own forces on the glass alone were subtracted from it, and we added weak springs against the glass's rearrangements, which it puts too low. Sites and tops were ranked by DFT's single points, less the potential's estimate of their further relaxation, and it also chose the steps of DFT's relaxations. The highest saddle was converged on DFT's forces, has a negative curvature along its mode, and was relaxed to both sides. The energies of the other sites and tops are r²SCAN's single points at structures that the potential relaxed, and so are too high, and can lie over the converged saddle. The chain's neighbours and jumps are all the potential's, and its sample of places is spread evenly over the potential's ranking.", "lab_check": "This sort of case hasn't been checked against measurements. For H in metallic glasses, the same calculation mostly gave barriers that were too high, by 30 to 80%, and too low a D.", "known_errors": "Six cells with H, O or F were repeated in r²SCAN in four ways: on a 3×3×3 mesh, at 600 eV with more exact PAW files, relaxed on the final settings, and in a second program (our DFT code). The activation energy of diffusion moved by at most 0.08 eV or 6%, and the solution energy by at most 0.03 eV or 14% for H, and 0.11 eV or 3% for O and F. The search can err by more. A harder map, from another seed, changed neither energy in three cells with H. In six with O or F it left the solution energy alone, and changed the activation energy by −7 to +3%, or once by −13% through a fall of the glass's own. In three with Cl it moved the solution energy by −0.9 to +0.2 eV (up to 70%), and the activation energy by −8 to +39%. Relaxing four more sites in DFT gave a lower total energy in 2 of 12 cells with O or F, by 8 and 24% of the activation energy, perhaps through falls of the glass's own. No other guest had these tests. They came before a further search, with the guest in each host atom's place, which a cell names if it had it. Between the cells of one glass, the activation energy of diffusion has a standard deviation of about 15%. The solution energy's is 0.06 eV for H in alloys and 0.2 eV in nitrides and carbides (of a typical 0.4 eV), 0.2 to 0.3 eV for N, O and F (about 10%), 0.3 to 0.4 eV for B, C and Cl (35 to 50%), and 0.2, 0.45 and 0.7 eV for He, S and Ar (about 20%). Br's is 0.7 eV, as large as its typical value. A smaller difference between two hosts may be chance.", "the_host": {"cells": "3 periodic cells with no surface, chosen from four or five for a low energy and no strong Bragg peak, though so small a cell can be partly ordered or demixed. Learned potentials quenched them from the melt (NEP89, under 1 GPa, at about 40 and 100 K/ps; PET-MAD-S 1.6 at about 70 K/ps). The learned PET-MAD-S 1.6 annealed each briefly and kept whichever of 630 or more local disturbances, swaps of unlike atoms among them, lowered it, and r²SCAN relaxed it to about zero stress, in our DFT code, which also gave its density and modulus. Such a glass can still settle further, and a deposited film can be more porous, less pure or crystalline.", "atoms_in_a_cell": {"Ir": 45, "Ta": 55}, "density_g_cm3": 18.39, "rough_bulk_modulus_GPa": 260.0}, "definitions": "The guest is one added, neutral atom in a cell of fixed size. No atom is taken out, so a slow reaction with the film could end lower. Its solution energy is that of the lowest site found, over the glass and one atom's share of triplet O₂ gas, in the same method. The activation energy of permeation is that of the highest saddle on the lowest chain of hops found that repeats without end, in whichever direction is easiest, from the same zero, and can be negative. That of diffusion is the difference of the two. Both are for a dilute guest that has found the lowest site, with no pores, surfaces or other guests, and none of the three includes vibrations. A chain restores the glass once in each period, so any easier way that leaves it changed, as by trading places with its atoms, is missed. Sites at which the potential shows that the glass has had a fall of its own aren't used. Where DFT still finds that the glass's moves at the site or the saddle lower it without the guest, that energy counts from the lower glass. The guest's own damage can hide such a fall, and none is taken out of the total energies of the chain and the other places. Vibrations are the guest's own, harmonic, with the host held, and at the saddle the two highest count. All three can be real there, since the unstable mode also moves the host. A zero-point term is to be added to its energy. D can be off by several orders of magnitude, and by most when cold. It's the chain's mean squared jump times the quantum harmonic rate from the lowest site over the highest saddle, with no tunnelling, no other sites filled and no other saddles. Its mean over the cells is geometric. A partial volume comes from the rise in pressure and the host's rough bulk modulus, and so does the estimated change at a relaxed volume, which isn't included in any value. Neighbours are at most 15% farther than the nearest atom, or 28% once each distance is divided by the sum of the two covalent radii. atoms_near gives the x, y and z from the guest, in Å, of the atoms within 3.4 Å. Charges are Bader's.", "means_over_the_cells": {"solution_energy_eV": {"r²SCAN": -3.8, "PBEsol": -3.6, "RPBE": -3.09}, "activation_energy_of_permeation_eV": {"r²SCAN": -1.51, "PBEsol": -1.54, "RPBE": -1.01}, "activation_energy_of_diffusion_eV": {"r²SCAN": 2.29, "PBEsol": 2.06, "RPBE": 2.08}, "zero-point_terms_eV": {"r²SCAN": {"solution_energy": 0.04, "activation_energy_of_permeation": 0.02, "activation_energy_of_diffusion": -0.02}}, "log10_of_D_in_m²_per_s": {"25 °C": {"r²SCAN": -45.2, "PBEsol": -41.3, "RPBE": -41.6, "spread": 3.9}, "100 °C": {"r²SCAN": -37.5, "PBEsol": -34.3, "RPBE": -34.6, "spread": 3.1}, "400 °C": {"r²SCAN": -23.7, "PBEsol": -22.0, "RPBE": -22.1, "spread": 1.7}}, "log10_of_the_ideal_gas's_pressure_in_bar_that_half_fills_the_lowest_site": {"25 °C": {"r²SCAN": -118.4, "PBEsol": -111.6, "RPBE": -94.5, "spread": 24.0}, "100 °C": {"r²SCAN": -92.7, "PBEsol": -87.2, "RPBE": -73.6, "spread": 19.2}, "400 °C": {"r²SCAN": -47.2, "PBEsol": -44.2, "RPBE": -36.6, "spread": 10.6}}}, "methods_agree_on_the_sign_of": {"solution_energy": true, "activation_energy_of_permeation": true}, "methods'_spread_as_a_%_of_the_activation_energy_of_diffusion": 10, "by_cell": {"cell 1": {"search": "On the potential, 220 starts, 100 shakes of the lower sites and 306 rough paths gave sites at 145 places over 1 Å apart, and 39 saddles. No saddles were found to join 4 of the paths that were refined, which count by their highest points. In its further search for the lowest site, 500 starts had the guest in a host atom's place, and that atom in a hole beside it.", "solution_energy_eV": {"r²SCAN": -4.25, "PBEsol": -4.12, "RPBE": -3.48}, "activation_energy_of_permeation_eV": {"r²SCAN": -1.53, "PBEsol": -1.53, "RPBE": -1.04}, "activation_energy_of_diffusion_eV": {"r²SCAN": 2.72, "PBEsol": 2.59, "RPBE": 2.44}, "r²SCAN": {"lowest_site": {"neighbours_Å": "Ta 2.10, Ta 2.12, Ta 2.16, Ta 2.23, Ta 2.50", "charge_e": -1.35, "cell's_moment_μB": {"with_the_guest": 0.0, "glass_alone": 0.0}, "wavenumbers_per_cm": "258, 414, 527", "partial_volume_Å³": 4.1, "estimated_change_at_a_relaxed_volume_eV": -0.03, "host's_largest_move_Å": "Ir 3.25", "without_the_guest": "the glass relaxes to another state, at -0.16 eV on the searches' settings", "atoms_near": "Ta 0.05 0.85 -1.92; Ta -0.19 -1.02 1.85; Ta -1.89 -0.93 -0.45; Ta -0.26 2.02 0.91; Ta 2.48 -0.29 -0.16; Ta 0.84 -2.50 -0.93; Ir 2.00 0.95 2.31; Ir 2.18 2.53 -0.20; Ir -2.88 1.30 1.20"}, "highest_saddle": {"neighbours_Å": "Ta 1.96, Ta 2.00, Ta 2.01, Ir 2.19", "charge_e": -1.22, "cell's_moment_μB": {"with_the_guest": 0.0, "glass_alone": 0.0}, "wavenumbers_per_cm": "210, 590, 633", "partial_volume_Å³": 8.7, "estimated_change_at_a_relaxed_volume_eV": -0.1, "host's_largest_move_Å": "Ta 0.49", "without_the_guest": "the glass relaxes back", "atoms_near": "Ta -0.31 -1.92 -0.23; Ta -1.75 0.92 -0.34; Ta 1.89 0.40 -0.55; Ir 1.04 -0.60 1.83; Ir 0.98 2.27 1.14; Ta 0.58 0.36 -3.01; Ir -1.83 -0.98 -2.39; Ir 0.02 2.87 -1.58; Ta -1.68 -1.62 2.35"}, "total_energies_over_the_lowest_site's_on_the_searches'_settings_eV": {"an_even_sample_of_the_places": [["4 Ta", 1.5], ["4 Ta", 2.1], ["4 Ta", 2.45], ["1 Ir, 3 Ta", 2.56], ["1 Ir, 3 Ta", 2.62], ["1 Ir, 3 Ta", 3.06], ["1 Ir, 4 Ta", 3.17], ["1 Ir, 3 Ta", 3.65], ["2 Ir, 3 Ta", 4.14], ["3 Ir, 1 Ta", 4.9]], "one_period_of_the_chain": [{"from": "4 Ta", "site_eV": 2.1, "jump_Å": 1.7, "through": "1 Ir, 3 Ta", "converged_saddle_eV": 2.94}, {"from": "1 Ir, 3 Ta", "site_eV": 3.06, "jump_Å": 1.2, "through": "1 Ir, 3 Ta", "converged_saddle_eV": 2.94}, {"from": "4 Ta", "site_eV": 1.87, "jump_Å": 1.7, "through": "5 Ta", "top_eV": 2.41}, {"from": "1 Ir, 4 Ta", "site_eV": 1.72, "jump_Å": 1.9, "through": "1 Ir, 3 Ta", "converged_saddle_eV": 2.83}, {"from": "1 Ir, 4 Ta", "site_eV": 2.48, "jump_Å": 1.7, "through": "4 Ta", "top_eV": 3.21}, {"from": "4 Ta", "site_eV": 2.15, "jump_Å": 1.5, "through": "1 Ir, 4 Ta", "top_eV": 2.96}, {"from": "1 Ir, 3 Ta", "site_eV": 2.36, "jump_Å": 1.1, "through": "1 Ir, 5 Ta", "top_eV": 2.57}, {"from": "1 Ir, 4 Ta", "site_eV": 2.51, "jump_Å": 1.6, "through": "1 Ir, 3 Ta", "top_eV": 2.61}, {"from": "1 Ir, 3 Ta", "site_eV": 1.87, "jump_Å": 1.8, "through": "1 Ir, 5 Ta", "top_eV": 2.22}, {"from": "5 Ta", "site_eV": 1.25, "jump_Å": 1.6, "through": "4 Ta", "top_eV": 1.61}, {"from": "4 Ta", "site_eV": 1.31, "jump_Å": 3.4, "through": "1 Ir, 3 Ta", "rough_path's_top_eV": 2.68}, {"from": "4 Ta", "site_eV": 0.87, "jump_Å": 1.9, "through": "4 Ta", "top_eV": 1.33}, {"from": "5 Ta", "site_eV": 0.52, "jump_Å": 0.5, "saddle": "none on the potential"}, {"from": "5 Ta", "site_eV": 0.54, "jump_Å": 2.1, "through": "3 Ta", "top_eV": 2.79}, {"from": "4 Ta", "site_eV": 1.95, "jump_Å": 0.2, "saddle": "none on the potential"}, {"from": "4 Ta", "site_eV": 1.85, "jump_Å": 1.4, "through": "4 Ta", "top_eV": 2.33}]}}}, "cell 2": {"search": "On the potential, 220 starts, 100 shakes of the lower sites and 392 rough paths gave sites at 140 places over 1 Å apart, and 53 saddles. No saddles were found to join 4 of the paths that were refined, which count by their highest points. In its further search for the lowest site, 500 starts had the guest in a host atom's place, and that atom in a hole beside it.", "solution_energy_eV": {"r²SCAN": -3.69, "PBEsol": -3.45, "RPBE": -3.02}, "activation_energy_of_permeation_eV": {"r²SCAN": -1.42, "PBEsol": -1.45, "RPBE": -0.91}, "activation_energy_of_diffusion_eV": {"r²SCAN": 2.27, "PBEsol": 2.0, "RPBE": 2.11}, "r²SCAN": {"lowest_site": {"neighbours_Å": "Ta 2.00, Ta 2.04, Ta 2.06, Ta 2.10", "charge_e": -1.3, "cell's_moment_μB": {"with_the_guest": 0.0, "glass_alone": 0.0}, "wavenumbers_per_cm": "446, 501, 625", "partial_volume_Å³": 9.9, "estimated_change_at_a_relaxed_volume_eV": -0.1, "host's_largest_move_Å": "Ir 1.00", "without_the_guest": "the glass relaxes to another state, at +0.04 eV on the searches' settings", "atoms_near": "Ta -1.42 -1.18 0.76; Ta 0.02 1.97 -0.54; Ta 0.96 -1.30 -1.27; Ta 1.30 0.07 1.65; Ir 2.82 0.35 -0.49; Ir -0.77 1.54 2.63; Ir 0.98 -2.57 1.60; Ir -2.14 -1.51 -1.86; Ir -0.59 0.49 -3.26; Ir -2.68 1.88 0.73"}, "highest_saddle": {"neighbours_Å": "Ta 2.01, Ta 2.04, Ta 2.12, Ir 2.21", "charge_e": -1.25, "cell's_moment_μB": {"with_the_guest": 0.0, "glass_alone": 0.0}, "wavenumbers_per_cm": "268, 414, 537", "partial_volume_Å³": 8.1, "estimated_change_at_a_relaxed_volume_eV": -0.08, "host's_largest_move_Å": "Ta 0.49", "without_the_guest": "the glass relaxes back", "atoms_near": "Ta 1.93 -0.56 -0.10; Ta -1.02 -0.16 1.75; Ta 0.20 2.07 0.41; Ir -1.88 -0.52 -1.03; Ta -0.01 -2.67 0.41; Ta -0.01 -1.16 -2.65; Ir -0.41 1.65 -2.62; Ta 1.69 0.88 2.64; Ir 1.40 -1.67 2.46"}, "total_energies_over_the_lowest_site's_on_the_searches'_settings_eV": {"an_even_sample_of_the_places": [["4 Ta", 1.42], ["4 Ta", 1.11], ["1 Ir, 4 Ta", 1.7], ["1 Ir, 3 Ta", 1.62], ["1 Ir, 4 Ta", 2.14], ["1 Ir, 3 Ta", 2.36], ["1 Ir, 3 Ta", 2.35], ["1 Ir, 3 Ta", 2.59], ["2 Ir, 3 Ta", 2.79], ["1 Ir, 3 Ta", 3.72]], "one_period_of_the_chain": [{"from": "1 Ir, 4 Ta", "site_eV": 2.13, "jump_Å": 2.3, "through": "3 Ta", "converged_saddle_eV": 2.23}, {"from": "4 Ta", "site_eV": 0.66, "jump_Å": 1.2, "through": "4 Ta", "top_eV": 1.92}, {"from": "4 Ta", "site_eV": 1.91, "jump_Å": 1.6, "through": "4 Ta", "top_eV": 2.25}, {"from": "4 Ta", "site_eV": 1.89, "jump_Å": 2.9, "through": "3 Ta", "converged_saddle_eV": 2.23}, {"from": "3 Ta", "site_eV": 1.91, "jump_Å": 1.0, "through": "3 Ta", "top_eV": 2.0}, {"from": "4 Ta", "site_eV": 1.69, "jump_Å": 1.7, "through": "3 Ta", "top_eV": 2.16}, {"from": "1 Ir, 3 Ta", "site_eV": 1.62, "jump_Å": 2.5, "through": "1 Ir, 3 Ta", "top_eV": 2.24}, {"from": "4 Ta", "site_eV": 0.6, "jump_Å": 1.2, "through": "5 Ta", "top_eV": 0.92}, {"from": "4 Ta", "site_eV": 0.91, "jump_Å": 0.1, "saddle": "none on the potential"}, {"from": "4 Ta", "site_eV": 1.09, "jump_Å": 1.5, "through": "3 Ta", "top_eV": 1.91}, {"from": "4 Ta", "site_eV": 1.53, "jump_Å": 1.8, "through": "3 Ta", "top_eV": 2.11}, {"from": "5 Ta", "site_eV": 1.19, "jump_Å": 0.2, "through": "4 Ta", "top_eV": 1.2}, {"from": "4 Ta", "site_eV": 1.29, "jump_Å": 1.3, "through": "4 Ta", "top_eV": 1.31}, {"from": "4 Ta", "site_eV": 0.8, "jump_Å": 1.4, "through": "3 Ta", "top_eV": 2.19}, {"from": "1 Ir, 4 Ta", "site_eV": 2.03, "jump_Å": 0.0, "through": "1 Ir, 4 Ta", "top_eV": 2.04}]}}}, "cell 3": {"search": "On the potential, 220 starts, 100 shakes of the lower sites and 354 rough paths gave sites at 160 places over 1 Å apart, and 49 saddles. No saddles were found to join 11 of the paths that were refined, which count by their highest points. In its further search for the lowest site, 500 starts had the guest in a host atom's place, and that atom in a hole beside it.", "solution_energy_eV": {"r²SCAN": -3.47, "PBEsol": -3.22, "RPBE": -2.77}, "activation_energy_of_permeation_eV": {"r²SCAN": -1.58, "PBEsol": -1.63, "RPBE": -1.09}, "activation_energy_of_diffusion_eV": {"r²SCAN": 1.88, "PBEsol": 1.58, "RPBE": 1.68}, "r²SCAN": {"lowest_site": {"neighbours_Å": "Ta 2.05, Ta 2.07, Ta 2.08, Ta 2.10", "charge_e": -1.33, "cell's_moment_μB": {"with_the_guest": 0.0, "glass_alone": 0.0}, "wavenumbers_per_cm": "376, 437, 578", "partial_volume_Å³": 9.8, "estimated_change_at_a_relaxed_volume_eV": -0.11, "host's_largest_move_Å": "Ta 0.40", "without_the_guest": "the glass relaxes back", "atoms_near": "Ta -0.31 -0.62 1.94; Ta -0.93 1.85 0.11; Ta 0.27 -0.22 -2.05; Ta 1.94 0.73 0.37; Ta 0.20 -2.83 -0.67; Ir 2.55 -1.60 -0.53; Ir -2.90 -0.03 1.15; Ta -2.69 -0.74 -1.64; Ir 1.49 2.40 -1.85"}, "highest_saddle": {"neighbours_Å": "Ta 1.98, Ir 2.00, Ta 2.07, Ta 2.41", "charge_e": -1.19, "cell's_moment_μB": {"with_the_guest": 0.0, "glass_alone": 0.0}, "wavenumbers_per_cm": "44i, 336, 673", "partial_volume_Å³": 7.6, "estimated_change_at_a_relaxed_volume_eV": -0.08, "host's_largest_move_Å": "Ir 0.80", "without_the_guest": "the glass relaxes back", "atoms_near": "Ta -1.48 -1.10 -0.73; Ir 1.45 0.98 0.98; Ta 1.22 0.14 -1.66; Ta -0.44 -0.39 2.34; Ir 0.74 -2.57 -1.04; Ta -2.03 2.09 -0.45; Ir -1.34 1.09 -2.66; Ta -0.51 2.66 1.72; Ir -2.80 0.55 1.71"}, "total_energies_over_the_lowest_site's_on_the_searches'_settings_eV": {"an_even_sample_of_the_places": [["4 Ta", 0.44], ["3 Ta", 1.08], ["1 Ir, 4 Ta", 1.23], ["3 Ta", 1.55], ["2 Ir, 2 Ta", 1.83], ["1 Ir, 4 Ta", 2.4], ["1 Ir, 2 Ta", 2.19], ["2 Ir, 2 Ta", 2.53], ["2 Ir, 3 Ta", 3.05], ["2 Ir, 3 Ta", 3.75]], "one_period_of_the_chain": [{"from": "1 Ir, 4 Ta", "site_eV": 1.47, "jump_Å": 2.1, "through": "1 Ir, 2 Ta", "converged_saddle_eV": 2.0}, {"from": "2 Ir, 2 Ta", "site_eV": 1.83, "jump_Å": 1.9, "through": "2 Ir, 3 Ta", "top_eV": 2.01}, {"from": "4 Ta", "site_eV": 0.39, "jump_Å": 1.8, "through": "1 Ir, 4 Ta", "top_eV": 1.7}, {"from": "1 Ir, 3 Ta", "site_eV": 1.44, "jump_Å": 0.4, "through": "1 Ir, 3 Ta", "top_eV": 1.53}, {"from": "3 Ta", "site_eV": 1.61, "jump_Å": 2.3, "through": "1 Ir, 4 Ta", "top_eV": 2.12}, {"from": "4 Ta", "site_eV": 0.74, "jump_Å": 1.3, "through": "4 Ta", "rough_path's_top_eV": 0.75}, {"from": "5 Ta", "site_eV": 0.4, "jump_Å": 1.0, "through": "4 Ta", "top_eV": 0.73}, {"from": "4 Ta", "site_eV": 0.72, "jump_Å": 3.1, "through": "3 Ta", "rough_path's_top_eV": 1.15}, {"from": "4 Ta", "site_eV": 0.21, "jump_Å": 1.7, "through": "4 Ta", "top_eV": 1.25}, {"from": "4 Ta", "site_eV": 0.84, "jump_Å": 0.9, "through": "5 Ta", "top_eV": 0.84}, {"from": "4 Ta", "site_eV": 0.61, "jump_Å": 1.3, "through": "3 Ta", "top_eV": 0.92}, {"from": "4 Ta", "site_eV": 0.8, "jump_Å": 1.5, "through": "2 Ta", "top_eV": 1.74}, {"from": "3 Ta", "site_eV": 1.4, "jump_Å": 0.3, "through": "4 Ta", "top_eV": 1.51}, {"from": "4 Ta", "site_eV": 1.5, "jump_Å": 0.1, "through": "4 Ta", "top_eV": 1.85}, {"from": "4 Ta", "site_eV": 1.67, "jump_Å": 1.6, "through": "3 Ta", "top_eV": 1.85}, {"from": "4 Ta", "site_eV": 1.35, "jump_Å": 1.3, "through": "1 Ir, 5 Ta", "top_eV": 1.82}]}}}}, "doubts": ["Some of these results are doubtful; see the notes after them."], "notes_on_the_results": {"doubts": ["In cell 1, some or all of the glass's moves at the lowest site lead, without the guest, to a state 0.16 eV lower in r²SCAN. That energy counts from the lower glass, and the values that rest on it are unsure by as much.", "In cell 1, at the lowest site one of the host's Ir atoms has moved 3.2 Å, to another place. The search can miss lower sites of that sort, and the way to this one wasn't calculated."]}, "run_times": ["r²SCAN relaxation of the glass alone, in VASP, 3 runs (100 atoms): 450 to 619 s each on 16 vCPUs (Intel Xeon).", "a map of the guest's sites and hops on the learned potential PET-MAD-S 1.6, 3 runs (101 atoms): 2,396 to 4,961 s each on 32 vCPUs (AMD EPYC, Intel Xeon).", "r²SCAN single points, relaxations and vibrations at the guest's sites, in VASP, 6 runs (101 atoms): 464 to 3,994 s each on 32 vCPUs (AMD EPYC, Intel Xeon).", "final r²SCAN single point without spin, in VASP, 12 runs (100 to 101 atoms): 1,116 to 2,121 s each on 32 vCPUs (AMD EPYC, Intel Xeon).", "final r²SCAN single point with spin, in VASP, 3 runs (100 atoms): 1,900 to 2,514 s each on 32 vCPUs (AMD EPYC, Intel Xeon).", "r²SCAN single points with and without spin, in VASP, 9 runs (100 to 101 atoms): 615 to 932 s each on 16 vCPUs (AMD EPYC, Intel Xeon).", "final PBEsol single point without spin, in VASP, 12 runs (100 to 101 atoms): 358 to 720 s each on 32 vCPUs (AMD EPYC, Intel Xeon).", "final RPBE single point without spin, in VASP, 12 runs (100 to 101 atoms): 443 to 894 s each on 32 vCPUs (AMD EPYC, Intel Xeon).", "r²SCAN relaxation of the glass with its guest taken out, in VASP, 13 runs (100 atoms): 537 to 1,295 s each on 16 vCPUs (AMD EPYC, Intel Xeon).", "r²SCAN single points, saddles and vibrations along the guest's chains of hops, in VASP, 3 runs (101 atoms): 8,083 to 20,365 s each on 32 vCPUs (AMD EPYC).", "the guest in the host's atoms' places, on the learned potential PET-MAD-S 1.6, 3 runs (101 atoms): 674 to 1,366 s each on 32 vCPUs (AMD EPYC).", "r²SCAN single points of the guest's gas or crystal, in VASP (2 atoms): 526 s on 16 vCPUs (AMD EPYC).", "PBEsol single points of the guest's gas or crystal, in VASP (2 atoms): 488 s on 16 vCPUs (AMD EPYC).", "RPBE single points of the guest's gas or crystal, in VASP (2 atoms): 416 s on 16 vCPUs (AMD EPYC)."]}